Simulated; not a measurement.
{"material": "amorphous As₄₉Se₅₁", "nominal_atomic_percent": {"As": 49.0, "Se": 51.0}, "how_its_cells_were_made": "A learned potential (a NEP) cooled 6 melts of about 100 atoms (starting temperature 1200 K) at 0.7 K/ps, under 0.3 GPa, and another, PET-MAD, annealed them. VASP, in r²SCAN+rVV10 without spin, then relaxed each glass's atoms and volume at 0 K. The melts were cooled under a load, which was chosen to bring six trial glasses near their measured densities. So fast a quench leaves more disorder than a real glass has, and the composition may really crystallise or unmix.", "cell": "Number 4 of 6. One cell's values scatter about the glass's.", "atoms_in_the_cell": {"As": 50, "Se": 52}, "structure": {"method": "A learned potential's quench, last relaxed in r²SCAN+rVV10 by our DFT code.", "cubic_cell_side_angstrom": 14.285, "positions_angstrom": {"As": [[0.14, 13.13, 0.5], [9.51, 11.34, 8.43], [6.15, 1.67, 9.2], [7.97, 3.06, 10.34], [10.11, 2.88, 3.57], [13.5, 9.78, 5.1], [6.77, 13.55, 9.04], [12.14, 5.87, 0.91], [13.17, 1.0, 0.17], [8.63, 9.8, 13.11], [8.76, 4.89, 7.66], [5.82, 9.49, 6.99], [0.97, 3.59, 12.55], [11.55, 7.36, 8.8], [1.57, 9.61, 5.78], [14.28, 6.3, 5.14], [5.31, 1.53, 0.3], [0.6, 7.79, 0.24], [13.13, 0.77, 2.66], [6.1, 6.95, 9.17], [1.47, 2.93, 4.55], [1.62, 10.99, 7.88], [2.72, 12.35, 3.03], [4.32, 8.75, 8.82], [7.05, 5.55, 5.97], [12.59, 3.11, 3.26], [3.32, 3.54, 13.38], [10.8, 12.19, 12.34], [6.11, 0.51, 3.34], [11.6, 13.64, 10.49], [4.28, 3.4, 11.08], [11.11, 1.56, 11.49], [10.83, 5.07, 6.27], [4.33, 5.91, 1.65], [13.95, 10.21, 12.59], [14.24, 13.42, 5.32], [9.28, 10.93, 1.86], [9.06, 10.22, 5.12], [2.9, 2.71, 6.66], [2.14, 0.02, 1.52], [8.26, 2.52, 6.92], [12.19, 4.4, 10.65], [6.63, 6.45, 0.92], [0.45, 2.63, 9.04], [12.79, 9.46, 8.28], [11.31, 12.34, 1.46], [5.75, 8.38, 12.18], [9.16, 4.94, 13.81], [5.47, 9.09, 3.33], [4.98, 12.19, 6.5]], "Se": [[0.53, 2.76, 0.5], [11.21, 2.56, 9.3], [1.72, 8.92, 12.73], [10.5, 9.44, 3.34], [10.01, 6.97, 0.58], [7.71, 8.07, 7.73], [1.61, 0.96, 7.73], [9.85, 13.73, 8.86], [11.01, 13.97, 3.18], [5.29, 5.26, 7.65], [10.35, 5.65, 11.22], [6.44, 4.36, 11.68], [8.07, 7.96, 11.64], [10.73, 11.38, 6.35], [3.69, 8.22, 1.97], [10.3, 13.78, 14.09], [11.09, 7.46, 6.36], [4.45, 2.07, 2.5], [5.16, 10.15, 10.61], [1.04, 7.58, 6.94], [14.13, 8.06, 3.48], [8.75, 1.63, 12.13], [8.28, 12.08, 3.72], [13.29, 6.55, 13.17], [2.02, 4.32, 8.22], [0.53, 9.67, 9.58], [9.91, 5.25, 4.06], [5.09, 12.54, 3.14], [10.27, 1.83, 5.76], [1.89, 5.28, 4.06], [7.27, 0.38, 1.25], [13.91, 11.67, 3.66], [13.56, 2.9, 5.49], [6.37, 9.95, 13.92], [3.67, 14.03, 14.02], [6.81, 3.23, 5.16], [13.22, 5.69, 8.82], [11.17, 10.37, 9.87], [4.63, 8.15, 5.43], [11.16, 3.75, 0.27], [3.51, 5.92, 13.65], [1.27, 1.65, 11.15], [8.56, 11.74, 11.62], [4.89, 1.09, 11.18], [2.41, 13.57, 5.11], [0.41, 12.52, 12.47], [13.97, 12.41, 7.5], [7.26, 7.56, 2.98], [13.52, 9.77, 0.68], [7.49, 4.28, 1.37], [4.4, 12.92, 8.66], [7.06, 13.37, 6.61]]}}, "density": {"method": "The volume that VASP's r²SCAN+rVV10 gave after the learned potential's quench.", "known_error": "It was about 4% under the measured density in 32 chalcogenide glasses and films.", "g_per_cm3": 4.47}, "thermal_conductivity": {"method": "Calculated by the harmonic theory of Allen and Feldman, in r²SCAN+rVV10 without spin, by our plane-wave PAW DFT code. That relaxed the cell's atoms again at its volume, to 0.003 eV/Å, and found its force constants by perturbation theory, at 300 eV and Γ. They were interpolated to 4×4×4 wavevectors, with the long-ranged forces of the Born charges. A mode's diffusivity sums its couplings to the others by the heat flux, and we gave that sum's delta function a Gaussian's standard deviation of 0.38 meV, which is four spacings of the lower half of the modes. The modes have Bose–Einstein statistics, and the structure is frozen at every temperature. Anharmonicity, the long free paths of sound waves, any electrons' heat and a film's interfaces are left out.", "known_error": "It usually reads low, and it failed its check on changes. For about 35 chalcogenide glasses and films at room temperature, it gave a median of about 0.75 of the measured value, and 0.6 to 1.15 for eight in ten. Most bulk selenides read about 0.7, as did Ge₂Sb₂Te₅, the best-measured film, while one laboratory's films and two Te-rich glasses mostly read high. It followed the changes among bulk Ge–Ga–Se glasses, but among like tellurides it did worse than assuming none. Other temperatures are unchecked, and many such glasses soften or crystallise below 600 K.", "cautions": ["Some of these results are doubtful; see the notes after them."], "at_300_k_w_per_m_k": 0.151, "along_x_y_and_z_at_300_k_w_per_m_k": [0.138, 0.156, 0.158], "by_temperature_w_per_m_k": {"100 K": 0.135, "150 K": 0.144, "200 K": 0.148, "250 K": 0.15, "300 K": 0.151, "400 K": 0.152, "500 K": 0.153, "600 K": 0.153}, "notes_on_the_results": {"cautions": ["In this cell, some interpolated modes away from Γ are imaginary, and are left out."]}}, "dielectric_response": {"method": "Perturbation theory in r²SCAN+rVV10 by our DFT code, on one shifted k-point, with the ions' part from the harmonic modes at Γ. One soft mode can dominate that part in a cell.", "known_error": "These weren't checked against measurements, and defect levels in a quenched cell's gap can inflate them. In 99 chalcogenide cells the electronic constant was a median 6% above that of a method in VASP, and the static one 9%. In this cell, the program warned that the k-points may be too few for this response.", "electronic_dielectric_constant": 9.82, "static_dielectric_constant": 15.3, "mean_born_charges_e": {"As": 1.31, "Se": -1.26}}, "run_times": ["r²SCAN+rVV10 relaxation, perturbation theory with a field and Allen–Feldman sums in our DFT code (102 atoms): 1,112 s on 16 vCPUs (AMD EPYC)."]}